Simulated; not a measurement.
{"formula": "Na2UHfN4", "space_group": "P2/m", "property": "electric field gradients and quadrupole couplings", "method": {"name": "r²SCAN", "program": "dft", "known_error": "In our tests on 74 crystals, 83 quadrupole couplings of various elements lay typically 10% from the measured ones, and within 25% four times in five, though small ones can be far off."}, "notes": ["The gradients are for atoms at rest. Vzz is the tensor's principal value of largest size. A coupling is the size of eQVzz/h, for the isotope's tabulated quadrupole moment Q (Stone, IAEA, INDC(NDS)-0833, 2021). A site's number counts its element's sites in the structure's order. The gradients are calculated with harder PAW data than usual, which can change the gradients at elements other than U by about a tenth.", "Spin–orbit coupling is left out, which can move the gradients at and beside U and Hf. In our tests it moved some heavy elements' by next to nothing, and Bi's in Bi₂Se₃ by over half.", "The remaining notes are on the crystal's structure and ground state.", "In our tests against measurement, r²SCAN bound U₂N₃ too strongly, by 0.12 to 0.15 eV per atom, though it had UN's formation energy right.", "With spin–orbit coupling a gap in r²SCAN is usually too narrow, so it needn't be nearer the real one than the gap without."], "values": {"sites": {"Na1": {"Vzz_1e21_V_per_m2": -0.89, "asymmetry": 0.03, "isotope": "23Na", "quadrupole_coupling_size_MHz": 2.24, "highest_NQR_line_MHz": 1.12}, "Na2": {"Vzz_1e21_V_per_m2": -0.84, "asymmetry": 0.21, "isotope": "23Na", "quadrupole_coupling_size_MHz": 2.12, "highest_NQR_line_MHz": 1.07}, "U": {"Vzz_1e21_V_per_m2": 66.2, "asymmetry": 0.38, "Vzz_axis": "at 61° to its shortest bond (to N)"}, "Hf": {"Vzz_1e21_V_per_m2": 18.3, "asymmetry": 0.72, "isotope": "177Hf", "quadrupole_coupling_size_MHz": 1495, "highest_NQR_line_MHz": 303}, "N1": {"Vzz_1e21_V_per_m2": 1.65, "asymmetry": 0.23, "isotope": "14N", "quadrupole_coupling_size_MHz": 0.814, "highest_NQR_line_MHz": 0.659}, "N2": {"Vzz_1e21_V_per_m2": 1.05, "asymmetry": 0.45, "isotope": "14N", "quadrupole_coupling_size_MHz": 0.52, "highest_NQR_line_MHz": 0.449}}}, "structure": {"cell": {"a": 5.713, "b": 3.413, "c": 5.925, "beta": 108.05}, "sites": [["Na", "1a", 0, 0, 0], ["Na", "1e", 0.5, 0.5, 0], ["U", "1f", 0, 0.5, 0.5], ["Hf", "1g", 0.5, 0, 0.5], ["N", "2m", 0.2256, 0, 0.6891], ["N", "2n", 0.2645, 0.5, 0.3129]], "relaxed_in": "r²SCAN", "starting_structure": "a calculated one from the Alexandria database"}, "ground_state": {"method": "r²SCAN", "program": "dft", "energy_above_hull_meV_per_atom": 0, "magnetic_order": "none"}, "notes_on_the_results": {"notes": ["The remaining notes are on the crystal's structure and ground state.", "At its size, the gap in r²SCAN is typically 20 to 40% too narrow, by our tests, and can be under half the real one."]}, "run_times": {"this_property": ["r²SCAN single point with electric field gradients (8 atoms, 336 k-points, 800 eV cutoff): 27 s on 4 vCPUs (AMD EPYC)."]}}